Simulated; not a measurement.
{"formula": "Ba3Pt2Ag4", "space_group": "C2/m", "property": "relaxed structure and formation energy", "method": {"name": "r²SCAN", "program": "our DFT code", "known_error": "On alloys and other crystals with few anions or none in our tests, it missed measured formation enthalpies by 0.05 eV per atom and volumes by 1.5% on average. Its competing phases and elements may have used any of our builds. Put on one zero, their energies agreed within 0.13 meV per atom in nine of ten, but about one magnetic run in fifty ended in another state."}, "notes": ["A learned potential took the relaxation's first steps, and DFT finished it. No distortion of lower symmetry was looked for, except any that an order of spins or orbitals brings, so the crystal may be unstable against one.", "The values with spin–orbit coupling rest on a further run, with no atom moved. All the others leave it out. In our tests on six compounds, our DFT code and VASP differed by 0.01 eV per atom on average in the coupling's effect on the formation energy.", "The hull is built from a list of measured and predicted phases of these elements, in the same method. Most of those were relaxed by a learned potential and then loosely by DFT, which in a few left the potential's cell as it was.", "In our tests the cohesive energies of 22 transition metals missed by 0.4 eV per atom on average, and a compound carries its elements' errors in proportion.", "The states at the Fermi level are averaged over about 0.1 eV.", "A label such as Ba1 counts that element's sites, in the structure's order.", "The formation energy is relative to bcc Ba, fcc Pt and fcc Ag.", "Our list of phases has no other structure of this formula, so none was compared."], "values": {"formation_energy_eV_per_atom": -0.462, "energy_above_hull_meV_per_atom": 40, "cohesive_energy_eV_per_atom": 3.68, "band_gap_eV": 0.0, "states_at_fermi_level_per_eV_per_atom": 0.32, "unenhanced_sommerfeld_coefficient_mJ_per_K2_per_mol_of_atoms": 0.74, "density_g_per_cm3": 8.17, "volume_Å3_per_atom": 27.87, "magnetic_order": "none", "formation_energy_with_spin_orbit_eV_per_atom": -0.434, "band_gap_with_spin_orbit_eV": 0.0, "states_at_fermi_level_with_spin_orbit_per_eV_per_atom": 0.33, "dimensions_of_bonding": 3, "is_polar": false, "nearest_neighbours_Å": {"Pt–Ag": 2.72, "Ba–Pt": 3.34, "Ba–Ag": 3.39}, "neighbours": {"Ba1": "8 Ag (2 at 3.39, 4 at 3.49 and 2 at 3.51 Å) and 4 Pt at 3.46 Å", "Ba2": "4 Pt (1 at 3.34, 2 at 3.45 and 1 at 3.60 Å) and 8 Ag at 3.45 to 3.65 Å", "Pt": "3 Ag (2 at 2.72 and 1 at 2.73 Å) and 6 Ba at 3.34 to 3.60 Å", "Ag1": "2 Pt at 2.72 Å, 1 Ag at 2.73 Å and 6 Ba at 3.39 to 3.49 Å", "Ag2": "1 Pt at 2.73 Å, 2 Ag at 2.77 Å and 6 Ba at 3.49 to 3.65 Å"}, "lowest_mixture_of_other_formulas": [{"formula": "BaAg5", "space_group": "P6/mmm", "share_of_atoms": 0.444, "formation_energy_eV_per_atom": -0.164, "structure_is_from": "the Materials Project"}, {"formula": "BaPt", "space_group": "P6_3/mmc", "share_of_atoms": 0.444, "formation_energy_eV_per_atom": -0.893, "structure_is_from": "the Materials Project"}, {"formula": "BaAg2", "space_group": "P6/mmm", "share_of_atoms": 0.111, "formation_energy_eV_per_atom": -0.291, "structure_is_from": "the Materials Project"}], "energy_above_that_mixture_meV_per_atom": 40}, "structure": {"cell": {"a": 11.966, "b": 4.724, "c": 9.236, "beta": 106.1}, "sites": [["Ba", "2a", 0, 0, 0], ["Ba", "4i", 0.3254, 0, 0.3469], ["Pt", "4i", 0.3933, 0, 0.7228], ["Ag", "4i", 0.0451, 0, 0.3792], ["Ag", "4i", 0.2769, 0, 0.9384]], "relaxed_in": "r²SCAN", "before_relaxation": {"source": "a calculated one from the Alexandria database", "space_group": "C2/m", "cell": {"a": 12.063, "b": 4.787, "c": 9.336, "beta": 105.95}, "sites": [["Ba", "2a", 0, 0, 0], ["Ba", "4i", 0.326, 0, 0.3454], ["Pt", "4i", 0.3938, 0, 0.7223], ["Ag", "4i", 0.0469, 0, 0.3798], ["Ag", "4i", 0.2774, 0, 0.9384]]}}, "notes_on_the_results": {"notes": ["The BaAg₂ in the mixture lies 7 meV per atom below a measured form, which is in space group Imma (COD 2009180).", "No lower state came from starting with parallel spins."]}, "run_times": {"relaxation_and_ground_state": ["The learned potential PET-MAD, first guess at the structure, which DFT may not use (9 atoms): 13 s on 4 vCPUs (Intel Xeon).", "Our DFT code, r²SCAN single point, 4 runs (9 atoms): from 14 s (36 k-points, spin-polarised) to 26 s (120 k-points, spin-polarised, light settings) on 4 vCPUs (AMD EPYC), summing to 69 s.", "Our DFT code, r²SCAN single point (9 atoms, 432 k-points): 13 s on 16 vCPUs (AMD EPYC).", "Our DFT code, r²SCAN relaxation (9 atoms, 180 k-points, 4 steps): 12 s on 16 vCPUs (AMD EPYC).", "Our DFT code, r²SCAN single point with band energies (9 atoms, 200 k-points, bands at 252 k-points): 16 s on 16 vCPUs (AMD EPYC).", "Our DFT code, r²SCAN single point with density of states (9 atoms, 100 k-points, 800-point k-mesh for the density of states): 20 s on 16 vCPUs (AMD EPYC).", "Our DFT code, r²SCAN+SOC single point with density of states (9 atoms, 100 k-points, 800-point k-mesh for the density of states): 46 s on 16 vCPUs (AMD EPYC).", "Together these used 34 vCPU-minutes."]}}